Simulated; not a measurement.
{"formula": "BaBiO2I", "space_group": "Cmcm", "property": "Seebeck coefficient against doping and temperature", "of": {"carriers": "holes"}, "method": {"name": "Boltzmann equation at a constant relaxation time, on r²SCAN's bands with spin–orbit coupling", "program": "The DFT code and BoltzTraP2 26.3.1", "known_error": "In our only tests with gaps over 1 eV in r²SCAN, on three oxides and TiCoSb, whose gaps reach 2.2 eV, it fell short of all 14 measured coefficients, typically by a third."}, "notes": ["BoltzTraP2 interpolated the bands from 259 k-points that symmetry leaves distinct, and misses further points near the edges by about 1 meV.", "Each mass is that of one parabolic band with as many holes and the same conductivity or Seebeck coefficient.", "The values without an axis are for grains of all orientations side by side.", "While one sign of carrier conducts, the coefficient depends on how the relaxation time changes with energy, and not on its length. The second set of values has scattering in proportion to the density of states, which in doped crystals missed measurements by more, nearly always falling short, and sometimes had the wrong sign.", "Doping only moves the Fermi level in the static crystal's bands, which is crude at 10²¹ per cm³. Phonon drag and polarons are left out, and whether the crystal can be so doped or so heated isn't calculated.", "The remaining notes are on the crystal's structure and ground state.", "With spin–orbit coupling a gap in r²SCAN is usually too narrow, so it needn't be nearer the real one than the gap without."], "caution": "Some of these results are doubtful; see the notes after them.", "values": {"net_doping_per_cm3": [1e+18, 1e+19, 1e+20, 1e+21], "seebeck_coefficient_microvolt_per_K": {"300 K": [659, 461, 263, 72], "600 K": [726, 528, 330, 143], "900 K": [783, 585, 387, 200]}, "seebeck_coefficient_with_scattering_by_density_of_states_microvolt_per_K": {"300 K": [643, 444, 248, 51], "600 K": [695, 497, 298, 99], "900 K": [738, 540, 342, 149]}, "seebeck_coefficient_by_axis_microvolt_per_K": {"a": {"300 K": [655, 457, 259, 64], "600 K": [715, 516, 318, 128], "900 K": [770, 572, 374, 187]}, "b": {"300 K": [636, 437, 240, 68], "600 K": [728, 530, 334, 165], "900 K": [806, 608, 411, 231]}, "c": {"300 K": [670, 471, 273, 85], "600 K": [743, 544, 347, 160], "900 K": [798, 599, 402, 212]}}, "conductivity_over_relaxation_time_1e18_per_ohm_m_s": {"300 K": [0.0098, 0.098, 0.97, 8.5], "600 K": [0.0079, 0.079, 0.78, 6.7], "900 K": [0.0064, 0.064, 0.64, 5.7]}, "conductivity_over_relaxation_time_by_axis_1e18_per_ohm_m_s": {"a": {"300 K": [0.018, 0.18, 1.8, 15], "600 K": [0.014, 0.14, 1.3, 11], "900 K": [0.01, 0.1, 1.0, 8.9]}, "b": {"300 K": [0.0015, 0.015, 0.15, 1.0], "600 K": [0.0011, 0.011, 0.11, 0.91], "900 K": [0.00096, 0.0096, 0.095, 0.89]}, "c": {"300 K": [0.01, 0.1, 1.0, 9.8], "600 K": [0.009, 0.09, 0.9, 8.3], "900 K": [0.0079, 0.079, 0.79, 7.4]}}, "fermi_level_below_the_valence_band_top_eV": {"300 K": [-0.14, -0.08, -0.02, 0.08], "600 K": [-0.33, -0.21, -0.09, 0.05], "900 K": [-0.55, -0.37, -0.19, 0.01]}, "conductivity_mass_in_electron_masses": {"300 K": [2.9, 2.9, 2.9, 3.3], "600 K": [3.6, 3.6, 3.6, 4.2], "900 K": [4.4, 4.4, 4.4, 4.9]}, "seebeck_mass_in_electron_masses": {"300 K": [3.6, 3.6, 3.5, 2.5], "600 K": [3.0, 3.0, 3.0, 2.9], "900 K": [3.1, 3.1, 3.1, 3.2]}, "highest_power_factor_over_relaxation_time_1e10_W_per_m_K2_s": {"300 K": 8.2, "600 K": 14, "900 K": 23}, "doping_at_that_power_factor_per_cm3": {"300 K": 3e+20, "600 K": 7e+20, "900 K": 1e+21}, "seebeck_coefficient_at_that_power_factor_microvolt_per_K": {"300 K": 175, "600 K": 174, "900 K": 200}, "gap_of_these_bands_eV": 3.13}, "structure": {"cell": {"a": 6.11, "b": 14.274, "c": 5.864}, "sites": [["Ba", "4c", 0, 0.1009, 0.25], ["Bi", "4c", 0, 0.432, 0.25], ["O", "8e", 0.2785, 0, 0], ["I", "4c", 0, 0.7527, 0.25]], "relaxed_in": "r²SCAN", "starting_structure": "a measured one from the Crystallography Open Database"}, "ground_state": {"method": "r²SCAN", "program": "dft", "energy_above_hull_meV_per_atom": 0, "magnetic_order": "none"}, "notes_on_the_results": {"notes": ["The bands have a gap of 3.13 eV, against a gap of 3.43 eV without spin–orbit coupling.", "Within 0.3 eV of their top, the valence bands have maxima at the zone-boundary point k = (0.5, 0.5, 0) (one valley), at Γ (one valley, 0.15 eV lower), at the zone-boundary point k = (0.5, 0.5, 0.5) (one valley, 0.23 eV lower) and at a point near k = (0.36, 0, 0.32) (4 valleys, 0.24 eV lower). Here k is in the reciprocal axes of the conventional cell. Valleys with a barrier of under 15 meV between them count as one.", "The highest power factor is sought among the dopings of 10¹⁷ to 10²¹ per cm³ that give the coefficient the carriers' own sign, and leave the Fermi level within 0.5 eV of the gap. At 900 K it is still rising at one of those limits.", "The remaining notes are on the crystal's structure and ground state.", "Without spin–orbit coupling, a wide gap in r²SCAN of an oxide of Bi is typically within about 10% of the measured edge of absorption."]}, "run_times": {"this_property": ["r²SCAN+SOC single point with band energies, 3 runs (10 atoms, 36 k-points): from 18 s (bands at 36 k-points) to 41 s (bands at 161 k-points) on 16 vCPUs (AMD EPYC), summing to 89 s.", "BoltzTraP2, band interpolation and Boltzmann transport (10 atoms, 10 bands, 259 irreducible k-points): 7 s on 4 vCPUs (AMD EPYC).", "BoltzTraP2, band interpolation and search for valleys (10 atoms, 10 bands, 259 irreducible k-points): 4 s on 4 vCPUs (AMD EPYC).", "Together these used 24 vCPU-minutes."]}}